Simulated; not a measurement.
{"formula": "BaSrAl4", "space_group": "F-43m", "property": "plasma frequency and Fermi velocity", "method": {"name": "r²SCAN", "program": "The DFT code and BoltzTraP2 26.3.1", "known_error": "In our tests on 28 metals, its plasma frequencies missed the measured ones by 13% in the median and were mostly too high, most of all in the magnets Fe and FeSn, at 1.7 and 2.6 times the measured."}, "notes": ["BoltzTraP2 interpolated the bands from 56 irreducible k-points. The sums over the Fermi surface are at 300 K, without spin–orbit coupling. The plasma frequency is Drude's, unscreened. All electrons are taken to have one mean free path λ, which isn't calculated. Correlations that make electrons heavier are left out."], "caution": "The crystal's structure or ground state is in some doubt; see the notes after the results.", "structure": {"cell": {"a": 8.386}, "sites": [["Ba", "4a", 0, 0, 0], ["Sr", "4c", 0.25, 0.25, 0.25], ["Al", "16e", 0.625, 0.625, 0.625]], "relaxed_in": "r²SCAN", "starting_structure": "a calculated one from the Alexandria database"}, "values": {"plasma_frequency_eV": 4.83, "rms_fermi_velocity_1e5_m_per_s": 6.84, "resistivity_times_mean_free_path_1e-16_ohm_m2": 14.9}, "ground_state": {"method": "r²SCAN", "program": "dft", "energy_above_hull_meV_per_atom": 51, "magnetic_order": "none"}, "notes_on_the_results": {"notes": ["On their own k-mesh, these sums have 0.47 states per eV and atom at the Fermi level.", "The remaining notes are on the crystal's structure and ground state.", "Another structure of this formula, one from Alexandria in space group Imm2, lies 39 meV per atom below the crystal."]}, "run_times": {"this_property": ["r²SCAN single point with band energies, 2 runs (6 atoms, 7×7×7 k-mesh): 5 s (bands at 29 k-points) and 6 s (bands at 56 k-points) on 4 vCPUs (AMD EPYC).", "r²SCAN single point with band energies (6 atoms, 7×7×7 k-mesh, bands at 320 k-points): 8 s on 16 vCPUs (Intel Xeon).", "BoltzTraP2, band interpolation and Boltzmann transport, 2 runs (6 atoms, 4 bands): 8 s (56 irreducible k-points) and 9 s (29 irreducible k-points) on 4 vCPUs (Intel Xeon).", "Together these used 4.0 vCPU-minutes."]}}